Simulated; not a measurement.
{"material": "amorphous Si₇₄P₂₆ oxide", "family": "silicate glasses and oxynitrides", "design": {"base": "Si", "second": "P", "second_percent": 26, "third": null, "third_percent": 0, "fourth": null, "fourth_percent": 0, "nitrogen": 0}, "nominal_atomic_percent": {"O": 68.05, "P": 8.31, "Si": 23.64}, "method": "One cell of this glass, which learned potentials quenched from the melt and DFT then relaxed. One cell's values scatter about the glass's. Springs kept the hot anions from pairing. So fast a quench leaves more disorder than a real glass has, and the composition may really crystallise or unmix. VASP then calculated the cells in r²SCAN+rVV10 at one k-point, without spin. A cell counts as relaxed if no force is over 0.15 eV/Å. A learned potential proposes how the ions follow a strain or a field, and directions in which it slides are pinned. That can leave one cell's modulus a fifth too high. The moduli are Voigt's averages, an upper bound. Neighbours are counted within 1.32 times the cation's usual distance to its three nearest anions, and their means are over the cations. The mean bond length averages each kind of bond's median. The formation energy is from the elements' crystals and molecules, whose runs had their own cutoff and k-meshes, with no correction. The electrons' responses are plain r²SCAN's. The spectrum is of independent electrons on a finer mesh, with the empty bands raised by HSE06's shift. Tauc's line is fitted where α is 30,000 to 200,000 per cm, and no gap is given where it ends well below the cells' lowest transitions. The index is at 633 nm, from ε∞ in a finite field, with that spectrum's dispersion.", "check_against_measurements": {"summary": "Against measurements on dense films and bulk glasses of oxides and oxynitrides, this method's mean error, and its root-mean-square error in a change, were: density 1% low and 5% (45 cases); Young's modulus 18% low and 21% (29 cases); index 1% high and 3% (34 cases); dielectric constant κ 3% low and 37% (76 cases); Tauc gap 13% low and 23% (31 cases, and 1 with no value). Over amorphous materials of all sorts, they were 1% high and 2% for 50 bond lengths, and 1% high and 13% for 53 coordination numbers. No formation energy or thermal conductivity was compared.", "properties": {"density": {"bar": "met", "least_change_taken_as_resolved": "12%"}, "Young's modulus": {"bar": "missed, with an error in a change of 21% (23% among films), against a bar of 11% and 64% for predicting no change", "least_change_taken_as_resolved": "26%"}, "refractive index": {"bar": "missed, with an error in a change of 4.1% among films, against a bar of 3.5% and 19% for predicting no change", "least_change_taken_as_resolved": "7%"}, "dielectric constant κ": {"bar": "missed, with an error in a change of 37% (45% among films), against a bar of 15% and 90% for predicting no change", "least_change_taken_as_resolved": "57%"}, "Tauc gap": {"bar": "missed, with an error in a change of 23%, against a bar of 9% and 39% for predicting no change", "least_change_taken_as_resolved": "26%"}, "mean bond length": {"bar": "missed, with an error in a change of 2.7% among films, against a bar of 2% and 22% for predicting no change", "least_change_taken_as_resolved": "4%"}, "mean coordination number": {"bar": "missed, with an error in a change of 13% (15% among films), against a bar of 10% and 69% for predicting no change", "least_change_taken_as_resolved": "17%"}}}, "atoms_in_the_cell": {"O": 66, "P": 8, "Si": 23}, "density_g_per_cm3": 2.491, "youngs_modulus_gpa": 75.462, "mean_coordination": 4.097, "mean_bond_length_angstrom": 1.6, "formation_energy_ev_per_atom": -2.735, "static_dielectric_constant": 4.699, "refractive_index": 1.52, "tauc_gap_ev": 7.158, "bulk_modulus_gpa": 44.966, "shear_modulus_gpa": 30.919, "electronic_dielectric_constant": 2.285, "hse06_gap_between_levels_at_gamma_ev": 4.875, "failures": [], "structure_from_the_learned_potential": {"cubic_cell_side_angstrom": 10.892, "positions_angstrom": {"O": [[2.397, 7.952, 0.669], [1.754, 10.839, 10.066], [9.382, 5.706, 2.391], [9.094, 5.601, 10.578], [6.501, 8.003, 7.584], [4.928, 9.844, 6.988], [2.357, 3.824, 1.946], [2.313, 4.561, 7.943], [6.698, 0.794, 3.234], [2.523, 10.117, 5.766], [0.121, 9.293, 0.527], [2.117, 10.368, 3.127], [8.588, 3.693, 6.448], [8.983, 8.161, 3.161], [4.208, 5.378, 0.927], [5.634, 7.889, 2.539], [5.859, 4.335, 6.266], [4.643, 10.608, 4.66], [9.793, 8.181, 6.614], [2.742, 3.474, 10.622], [0.001, 5.133, 8.99], [8.653, 10.242, 7.731], [10.31, 6.496, 4.575], [9.044, 0.039, 5.134], [3.44, 4.036, 5.126], [7.347, 7.354, 0.404], [0.339, 6.799, 10.72], [0.215, 4.089, 6.636], [7.053, 5.754, 9.109], [1.995, 1.981, 4.11], [7.049, 9.726, 5.769], [3.249, 0.37, 7.929], [8.788, 7.827, 9.106], [4.399, 0.082, 10.356], [6.535, 3.745, 10.613], [4.058, 6.037, 6.795], [10.872, 9.297, 8.756], [10.834, 0.498, 3.545], [4.874, 7.802, 10.868], [8.979, 2.73, 10.301], [6.327, 9.749, 0.69], [8.975, 1.998, 3.45], [0.285, 4.408, 0.558], [7.269, 1.399, 6.534], [0.891, 6.584, 6.815], [3.32, 8.18, 3.863], [6.925, 3.016, 4.7], [10.089, 2.061, 8.096], [10.033, 0.463, 10.052], [4.594, 0.112, 1.941], [4.748, 4.517, 8.911], [0.401, 7.39, 2.42], [10.428, 2.011, 5.505], [4.494, 2.123, 3.576], [4.654, 2.91, 1.15], [6.32, 1.294, 0.423], [0.916, 8.531, 4.877], [3.103, 6.465, 9.371], [3.84, 1.647, 6.04], [3.252, 8.929, 9.223], [7.039, 3.087, 2.021], [5.492, 8.041, 5.262], [0.618, 2.414, 10.094], [6.857, 3.161, 8.119], [4.82, 5.931, 4.192], [1.212, 1.661, 1.556]], "P": [[10.6, 5.433, 10.479], [9.811, 6.934, 3.091], [5.367, 0.033, 0.626], [5.994, 8.823, 6.488], [9.801, 1.14, 4.428], [6.152, 2.821, 0.816], [3.508, 4.102, 0.964], [10.075, 1.988, 9.687]], "Si": [[3.625, 5.441, 8.246], [7.359, 2.257, 3.424], [3.131, 10.513, 9.295], [4.798, 7.525, 3.901], [8.015, 6.711, 9.967], [0.044, 7.467, 5.707], [9.971, 3.0, 6.755], [3.816, 0.026, 6.342], [1.335, 3.044, 0.6], [7.031, 3.119, 6.42], [3.407, 2.487, 4.744], [0.811, 7.895, 0.974], [1.437, 0.949, 3.005], [6.327, 4.322, 9.042], [0.278, 10.181, 10.075], [6.053, 8.084, 0.998], [7.962, 10.871, 6.41], [5.099, 0.626, 3.481], [9.472, 8.851, 8.038], [0.89, 5.17, 7.58], [4.611, 5.084, 5.574], [2.258, 9.292, 4.402], [3.391, 7.734, 10.295]]}}, "structure_relaxed_by_dft": {"cubic_cell_side_angstrom": 10.912, "positions_angstrom": {"O": [[2.425, 7.974, 0.664], [1.753, 10.889, 10.032], [9.483, 5.801, 2.354], [9.124, 5.609, 10.587], [6.503, 7.977, 7.554], [4.955, 9.835, 6.97], [2.367, 3.822, 1.946], [2.323, 4.558, 7.945], [6.718, 0.79, 3.205], [2.553, 10.158, 5.76], [0.16, 9.334, 0.526], [2.097, 10.374, 3.13], [8.573, 3.642, 6.455], [9.056, 8.218, 3.239], [4.181, 5.38, 0.895], [5.62, 7.904, 2.51], [5.859, 4.334, 6.257], [4.677, 10.622, 4.65], [9.808, 8.183, 6.639], [2.733, 3.456, 10.64], [0.059, 5.172, 9.067], [8.664, 10.253, 7.747], [10.365, 6.509, 4.589], [9.037, 0.08, 5.154], [3.445, 4.037, 5.116], [7.36, 7.362, 0.396], [0.337, 6.817, 10.815], [0.161, 4.116, 6.715], [7.089, 5.747, 9.12], [2.01, 1.968, 4.121], [7.082, 9.715, 5.776], [3.32, 0.373, 7.928], [8.795, 7.84, 9.123], [4.391, 0.093, 10.379], [6.539, 3.739, 10.627], [4.062, 6.044, 6.794], [10.887, 9.308, 8.779], [10.851, 0.521, 3.585], [4.892, 7.791, 10.847], [8.97, 2.714, 10.34], [6.313, 9.761, 0.66], [8.996, 2.027, 3.484], [0.273, 4.407, 0.582], [7.218, 1.365, 6.569], [0.89, 6.596, 6.858], [3.324, 8.2, 3.869], [6.901, 2.966, 4.715], [10.081, 2.055, 8.137], [10.05, 0.462, 10.082], [4.605, 0.111, 1.932], [4.757, 4.562, 8.942], [0.458, 7.487, 2.476], [10.457, 2.017, 5.544], [4.5, 2.117, 3.557], [4.666, 2.927, 1.143], [6.316, 1.296, 0.421], [0.935, 8.552, 4.941], [3.081, 6.491, 9.361], [3.896, 1.65, 6.029], [3.253, 8.961, 9.24], [7.046, 3.085, 2.02], [5.515, 8.064, 5.23], [0.587, 2.423, 10.125], [6.824, 3.155, 8.13], [4.822, 5.946, 4.192], [1.2, 1.658, 1.567]], "P": [[10.632, 5.458, 10.545], [9.877, 6.998, 3.116], [5.366, 0.035, 0.613], [6.014, 8.816, 6.467], [9.82, 1.166, 4.46], [6.159, 2.826, 0.812], [3.502, 4.097, 0.95], [10.071, 1.984, 9.724]], "Si": [[3.625, 5.456, 8.25], [7.374, 2.255, 3.424], [3.146, 10.548, 9.294], [4.8, 7.537, 3.886], [8.038, 6.713, 9.986], [0.049, 7.475, 5.739], [9.971, 2.995, 6.796], [3.862, 0.024, 6.333], [1.32, 3.043, 0.61], [7.005, 3.095, 6.433], [3.425, 2.486, 4.739], [0.842, 7.94, 1.007], [1.432, 0.944, 3.017], [6.332, 4.329, 9.061], [0.287, 10.21, 10.085], [6.056, 8.09, 0.971], [7.96, 10.883, 6.43], [5.118, 0.624, 3.468], [9.486, 8.863, 8.059], [0.892, 5.184, 7.629], [4.612, 5.089, 5.571], [2.258, 9.309, 4.413], [3.398, 7.749, 10.295]]}}, "run_times": ["melt and quench on the learned potential PET-MAD-S 1.6 (100 atoms): 3,401 s on 4 vCPUs (Intel Xeon).", "r²SCAN+rVV10 relaxation in VASP, 6 runs (97 to 100 atoms): 239 to 824 s each on 16 vCPUs (AMD EPYC, Intel Xeon).", "r²SCAN response to a field in VASP, 4 runs (97 to 100 atoms): 677 to 2,007 s each on 16 vCPUs (AMD EPYC, Intel Xeon).", "r²SCAN response to a field in VASP (again, by damped steps, as the Born charges had missed their sum rule), 2 runs (97 to 100 atoms): 2,397 to 2,890 s each on 16 vCPUs (AMD EPYC).", "r²SCAN+rVV10 force constants in VASP, 4 runs (97 to 100 atoms): 410 to 667 s each on 16 vCPUs (AMD EPYC, Intel Xeon).", "r²SCAN+rVV10 elastic constants in VASP, 6 runs (97 to 100 atoms): 590 to 1,212 s each on 16 vCPUs (AMD EPYC, Intel Xeon).", "HSE06 levels in VASP, 4 runs (97 to 100 atoms): 112 to 152 s each on 16 vCPUs (AMD EPYC, Intel Xeon).", "r²SCAN optical spectrum in VASP, 4 runs (97 to 100 atoms): 386 to 870 s each on 16 vCPUs (AMD EPYC, Intel Xeon).", "melt and quench on the learned potential PET-MAD-S 1.6 (with VASP's single points, to correct its pressure), 5 runs (97 atoms): 5,869 to 6,828 s each on 4 vCPUs (AMD EPYC)."]}